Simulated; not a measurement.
{"property": "migration barrier of a dopant or an impurity", "host": "In2O3", "host_structure": "bixbyite", "guest": "Pd", "defect": "interstitial Pd", "charge": 2, "unpaired_electrons": 2, "choice_of_charge": "A rough first look in r²SCAN tried the charges +2, +1 and 0. This one was taken as the lowest of those over part of the gap. It needn't be the stable one at a given Fermi level.", "definition": "The highest point of the lowest path that was found on which the guest can travel without end in at least one direction, counted from the defect's lowest form (a form is a relaxed local minimum), at a fixed charge and spin. As for diffusion in equilibrium, the path needn't pass through that form, though a guest that starts there has to get out of it first. The guest may take a host atom's site while that atom stays beside it (within 3.3 Å for the lowest form, unless the path has a lower one, and about 4.7 Å on the way, or 0.3 Å more in the larger cell). It leaves out the energy to form the defect, and any trapping at others.", "method": "Plane-wave PAW DFT in our DFT code, on the host's r²SCAN lattice, with the supercell fixed and all atoms free. Forms were relaxed from many starts and joined by climbing-image elastic bands, in r²SCAN at 420 eV, in 80 sites with one mean-value k-point. The search then went on from its low forms and hops in 320 sites with one mean-value k-point. In all it took 209 relaxations and 117 bands in r²SCAN. r²SCAN's barrier is from single points on the deciding structures, at 520 eV with 2×2×2 k-points. HSE06's adds to each of those the change from r²SCAN to HSE06 in the 80-site cell, where both relaxed the forms and the bands. HSE06 had no search of its own. The number of unpaired electrons was held, and a path on which it changes could be lower. A charged cell has a uniform background, and no correction, which would nearly cancel in a barrier. There is no zero-point, thermal, spin–orbit or added dispersion term.", "known_errors": "Against measured barriers of interstitials, r²SCAN missed 13 in covalent semiconductors, mostly silicon, by 0.11 eV on average (at worst 0.75 too low); 5 of H, Li and He in TiO₂, SnO₂ and In₂O₃ by 0.42 eV on average (at worst 1.15 too low); and 10 loosely measured ones, most in nitrides, by 0.43 eV on average (at worst 1.15 too low). HSE06 did about as well. None was of a halogen or in HfO₂, ZrO₂ or Al₂O₃, and a measured barrier can include trapping or be along a harder direction. The search can miss a lower form or path. A second one, with other random starts and twice the effort, moved 3 of 97 barriers by over 0.1 eV. VASP, on the same structures, came within 0.02 eV of 18 r²SCAN barriers of closed-shell defects in hosts with a gap, on average, and 0.11 at worst.", "doubts": ["Some of these results are doubtful; see the notes after them."], "migration_barrier_eV": {"r2SCAN": 1.64, "HSE06": 1.57}, "r2SCAN_barrier_is_for_travel": "in all three dimensions", "directions": {"about": "These are r²SCAN's as relaxed, and those by extent count from form A. Directions and planes are in the conventional cell, and stand for their equivalents, which together may span more dimensions than one path does. All but the lowest had a lighter search, and so are upper bounds.", "r2SCAN_barriers_by_extent_of_travel_eV": {"in all three dimensions": 1.64}}, "path": {"about": "Structures and energies here are r²SCAN's as relaxed, before the final single points, and energies count from form A. A letter stands for all of a form's copies by symmetry, and a hop may be taken either way. Up to five of the lowest forms are listed, with those on the path. Other atoms than those named may lie well off their sites.", "forms": {"A": {"r2SCAN_energy_eV": 0.0, "is": "Pd between the sites. Nearest to the guest are 6 O at 2.22 to 2.33 Å and 4 In at 2.63 to 2.67 Å."}, "B": {"r2SCAN_energy_eV": 0.44, "is": "Pd between the sites. Nearest to the guest are 6 O at 2.24 Å and at least 6 In at 2.75 to 2.76 Å."}, "C": {"r2SCAN_energy_eV": 1.46, "is": "Pd 0.3 Å from a site of In, with a displaced In atom 2.6 Å from it. Nearest to the guest are 6 O at 2.13 to 2.56 Å and 1 In at 2.60 Å."}, "D": {"r2SCAN_energy_eV": 1.52, "is": "Pd between the sites. Nearest to the guest are 3 O at 2.00 to 2.09 Å."}, "E": {"r2SCAN_energy_eV": 1.64, "is": "Pd between the sites. Nearest to the guest are 6 O at 2.09 to 2.38 Å and 1 In at 2.50 Å."}}, "hops": [{"hop": 1, "between": ["A", "A"], "largest_moves": "Pd by 3.6 Å", "r2SCAN_energies_along_it_eV": [0.0, 0.25, 1.23, 1.52, 1.56, 1.64, 1.62, 1.52, 1.42, 0.47, 0.0], "is_the_highest": true, "its_moments_or_occupations_change_on_the_way": true}], "a_sequence_of_hops_that_repeats": [1], "at_the_highest_saddle": "Nearest to the guest are 6 O at 2.09 to 2.37 Å and 1 In at 2.49 Å."}, "other_spins_with_energies_over_this_lowest_form": [{"unpaired_electrons": 0, "is_a_closed_shell": true, "lowest_form_eV": {"r2SCAN": 0.21, "HSE06": 0.15}, "top_of_its_path_eV": {"r2SCAN": 1.35, "HSE06": 1.25}}], "r2SCAN_as_relaxed_by_sites_in_the_supercell_eV": {"80": 1.55, "320": 1.64, "80, for the larger cell's form and saddle": 1.55}, "structures": {"about": "The cells are the host's r²SCAN ones. The atoms are those within 4.5 Å of the guest, in Å from it, as r²SCAN relaxed them. The saddle needn't lie beside the lowest form.", "space_group": "Ia-3 (206)", "conventional_cell_ang": [[10.157, 0.0, 0.0], [0.0, 10.157, 0.0], [0.0, 0.0, 10.157]], "supercell_ang": [[-10.157, 10.157, 10.157], [10.157, -10.157, 10.157], [10.157, 10.157, -10.157]], "lowest_form": ["Pd 0.00 0.00 0.00", "O 0.09 0.14 2.21", "O 0.14 -2.21 -0.09", "O -2.21 0.09 -0.14", "O 0.08 2.31 0.31", "O 2.31 -0.31 -0.08", "O -0.31 0.08 -2.31", "In -1.52 -1.52 1.52", "In 1.76 1.42 1.41", "In -1.41 1.76 -1.42", "In 1.42 -1.41 -1.76", "O 2.86 2.48 -0.13", "O 0.13 2.86 -2.48", "O 2.48 0.13 -2.86", "O -2.74 -0.28 2.65", "O -0.28 -2.65 2.74", "O -2.65 -2.74 0.28", "In -3.47 1.30 1.26", "In 1.30 -1.26 3.47", "In -1.26 -3.47 -1.30", "O 2.87 0.11 2.70", "O -2.70 2.87 -0.11", "O 0.11 -2.70 -2.87", "In 1.29 3.81 -0.94", "In 0.94 1.29 -3.81", "In 3.81 0.94 -1.29", "In -1.28 0.95 3.83", "In -3.83 -1.28 -0.95", "In 0.95 -3.83 1.28", "In -1.27 3.82 1.27", "In 3.82 -1.27 1.27", "In -1.27 -1.27 -3.82", "O -2.23 2.46 2.66", "O 2.46 -2.66 2.23", "O -2.66 -2.23 -2.46"], "highest_saddle": ["Pd 0.00 0.00 0.00", "O -1.07 1.46 1.05", "O 0.91 1.46 -1.20", "O 1.56 -0.80 1.31", "O -1.61 -0.87 -1.35", "O 1.23 -1.35 -1.51", "O -1.31 -1.35 1.45", "In -0.09 -2.49 -0.07", "In -0.06 0.01 2.71", "In 2.70 0.03 -0.36", "In -0.06 0.02 -2.77", "In -2.77 0.04 0.26", "In -0.06 3.08 -0.06", "O 3.68 1.07 1.16", "O 0.98 -3.72 1.12", "O 1.28 1.49 3.49", "O -3.77 1.05 -1.27", "O -1.11 -3.76 -1.25", "O -1.40 1.48 -3.59", "In 2.20 -2.52 2.56", "O 1.28 3.72 1.52", "O -1.51 1.04 3.84", "In 2.17 2.62 -2.62", "In -2.29 2.63 2.51", "O 3.69 1.48 -1.63", "O 1.39 1.03 -3.94", "O 0.96 -1.32 3.98", "O -1.40 3.73 -1.63", "In -2.32 -2.52 -2.67", "O -3.80 1.48 1.52", "O -1.06 -1.32 -4.06", "O 4.08 -1.32 -1.20"]}, "notes_on_the_results": {"doubts": ["The lowest form's or the saddle's largest moves, in the smaller cell and then in HSE06, add up to over 0.8 Å, so HSE06's value is less sure.", "If the spin changes on the way, to 0 unpaired electrons, the barrier in r²SCAN could be as low as 1.35 eV. The crossing between the spins wasn't calculated.", "If the spin changes on the way, to 0 unpaired electrons, the barrier in HSE06 could be as low as 1.25 eV. The crossing between the spins wasn't calculated."]}, "warnings_in_any_run_including_those_set_aside": {"cutoff_below_recommended": "The cutoff of 420 eV is below the recommended 500 eV.", "changed_orbitals": "An atom's p, d or f electrons moved to other orbitals or atoms between two SCF runs.", "changed_spin": "The magnetic moment of an atom or the cell changed by 0.2 Bohr magnetons between two SCF runs.", "lost_moment": "An atom or the cell lost its initial magnetic moment.", "neb_electronic_states": "The barrier may be based on energies from two different electronic states.", "neb_end_point": "The first end point is at least 0.052 eV higher than another geometry on the same side of the energy maximum, so the barrier from this end point is underestimated."}, "run_times": ["a first look at one charge, with several r²SCAN relaxations side by side, in our DFT code (81 atoms): 289 s on 16 vCPUs (AMD EPYC).", "a stretch of the search, which is many r²SCAN relaxations and elastic bands, in our DFT code, 4 runs (81 atoms): 1,426 to 6,345 s each on 16 vCPUs (AMD EPYC, Intel Xeon).", "r²SCAN single point, in our DFT code, 6 runs (81 atoms): 15 to 71 s each on 16 vCPUs (AMD EPYC, Intel Xeon).", "a stretch of the search, which is many r²SCAN relaxations and elastic bands, in our DFT code, 3 runs (321 atoms): 4,511 to 7,003 s each on 32 vCPUs (Intel Xeon).", "r²SCAN single point, at the higher cutoff and on the finer mesh, in our DFT code, 2 runs (321 atoms): 776 to 818 s each on 32 vCPUs (AMD EPYC).", "relaxations in r²SCAN and then in HSE06, in our DFT code, 3 runs (81 atoms): 154 to 178 s each on 16 vCPUs (AMD EPYC, Intel Xeon).", "elastic bands in r²SCAN and then in HSE06, with their ends' relaxations, in our DFT code, 5 runs (81 atoms): 550 to 1,621 s each on 16 vCPUs (AMD EPYC, Intel Xeon).", "HSE06 single point, in our DFT code, 2 runs (81 atoms): 131 to 138 s each on 16 vCPUs (AMD EPYC, Intel Xeon).", "r²SCAN single point, at the higher cutoff and on the finer mesh, in our DFT code, 6 runs (321 atoms): 687 to 1,486 s each on 16 vCPUs (Intel Xeon).", "r²SCAN single points that test a closed shell against spin-polarised states, in our DFT code (321 atoms): 725 s on 32 vCPUs (AMD EPYC).", "r²SCAN and HSE06 single points that test a closed shell against spin-polarised states, in our DFT code, 2 runs (81 atoms): 663 to 699 s each on 16 vCPUs (Intel Xeon)."]}